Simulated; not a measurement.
{"formula": "TbPtGe2", "space_group": "Immm", "property": "orbital make-up of the electronic states", "method": {"name": "r²SCAN, with Löwdin's projections of the states", "program": "our DFT code", "known_error": "In our tests on 61 crystals, our DFT code and VASP agreed within 0.05 eV on a centre and 1 point on a share nine times in ten, but another choice of orbitals often changes a share by 10 to 60% of itself, and typically moves a centre by 0.1 eV, or by 0.3 for an early metal's d and 0.7 for a metal's p."}, "notes": ["Our DFT code projects the states on free atoms' orbitals, made orthogonal by Löwdin's method, and our own script averages over energy, so counts and shares are approximate.", "A shell's centre is the mean energy of the middle 80% of its filled states, over all its element's atoms, and its marks are the means around their 10% and 90% points. Its count includes its share of the bonds, so a formally empty shell has one too.", "Energies are from the Fermi level, and states are counted down to −12 eV, or −17 for Tb 5d, Ge 4s and Ge 4p. A shell may have gaps between its marks, so its centre is a mean and needn't be a level. Weight in a distant band can pull a mark far out, and the centre too.", "Densities of states are of both spins, and are converged to about 5%, except beside narrow peaks and in dips. Those at the Fermi level are averaged over about 0.1 eV, so beside a steep edge they take in its tail.", "The rest of the states lies in shells that aren't named, such as most elements' outer s, or in no orbital, as between the atoms. Most metals' empty p shells aren't projected on, so their neighbours' counts and shares take in part of that weight.", "The d shell of Tb is wide enough to take in part of the neighbours' states, so its weight in the filled states and at the Fermi level can be too high.", "These states are calculated without spin–orbit coupling, which would split Pt 5d.", "The remaining notes are on the crystal's structure and ground state.", "Tb is calculated as trivalent, with its 4f electrons held in the core, so their moment and levels are left out. Its PAW file is pslibrary's, regenerated with an added f projector that was set by agreement with VASP.", "The ground state's values with spin–orbit coupling are our DFT code's without it, plus the changes that VASP finds in r²SCAN, since our DFT code can't add it with our PAW files that hold 4f electrons in the core."], "structure": {"cell": {"a": 4.328, "b": 8.7, "c": 16.42}, "sites": [["Tb", "4g", 0, 0.2382, 0], ["Tb", "4i", 0, 0, 0.2011], ["Pt", "8l", 0, 0.2474, 0.3517], ["Ge", "4i", 0, 0, 0.4274], ["Ge", "4j", 0.5, 0, 0.0739], ["Ge", "8l", 0, 0.3496, 0.201]], "relaxed_in": "r²SCAN", "starting_structure": "a measured one from the Crystallography Open Database"}, "values": {"filled_shells": {"Tb 5d": {"electrons_per_atom": 2.2, "centre_eV": -3.08, "lower_mark_eV": -8.8, "upper_mark_eV": -0.6}, "Pt 5d": {"electrons_per_atom": 8.9, "centre_eV": -4.42, "lower_mark_eV": -6.2, "upper_mark_eV": -2.4}, "Ge 4s": {"electrons_per_atom": 1.4, "centre_eV": -9.25, "lower_mark_eV": -11.5, "upper_mark_eV": -3.3}, "Ge 4p": {"electrons_per_atom": 2.8, "centre_eV": -3.75, "lower_mark_eV": -7.6, "upper_mark_eV": -1.1}}, "states_at_the_fermi_level_per_eV_per_atom": 0.27, "mean_states_per_eV_per_atom_in_ranges_from_the_fermi_level": {"−1.5 to 0 eV": 0.37, "−0.3 to 0 eV": 0.26, "0 to 0.3 eV": 0.28, "0 to 1.5 eV": 0.3}, "shares_at_the_fermi_level_percent": {"Ge 4p": 36, "Tb 5d": 36, "Pt 5d": 14, "Ge 4s": 5, "the rest": 8}, "states_at_the_fermi_level_per_eV_per_atom_of_its_element": {"Tb 5d": 0.39, "Pt 5d": 0.15, "Ge 4s": 0.029, "Ge 4p": 0.19}}, "ground_state": {"method": "r²SCAN", "program": "our DFT code", "energy_above_hull_meV_per_atom": 0, "magnetic_order_without_4f_moments": "none"}, "notes_on_the_results": {"notes": ["Within 1.5 eV of the Fermi level the density of states, per eV and atom and averaged over about 0.1 eV, is highest (0.60) at −1.40 eV. Within 1.5 eV of the Fermi level it is lowest (0.23) at +0.50 eV."]}, "run_times": {"this_property": ["Our DFT code, r²SCAN single point with density of states (16 atoms, 9×9×9 k-mesh, 16×16×16 k-mesh for the density of states): 2.5 min on 16 vCPUs (AMD EPYC)."]}}